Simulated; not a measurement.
{"formula": "K2NaPuF8", "space_group": "I4/mmm", "property": "band gap", "method": {"name": "HSE06, without phonons or spin–orbit coupling", "program": "dft", "known_error": "We have no test on such magnets, and in our tests on four magnetic dioxides of actinides HSE06 missed the measured gap by 0.3 eV on average."}, "notes": ["The least direct gap is taken within one spin.", "Spin–orbit coupling, which is left out, splits a partly filled f shell, and may change this gap markedly.", "Coordinates of k are in the reciprocal axes of the conventional cell.", "The remaining notes are on the crystal's structure and ground state.", "A partly filled 5f shell has several states in r²SCAN, and a calculation can end in one that is up to 0.1 eV per atom above the lowest, with another gap and another ranking of the magnetic orders.", "r²SCAN puts the filled 5f levels of plutonium too high and the empty ones too low, so the real gap may be much wider than r²SCAN's, as it was by 1.5 to 2 eV in our tests of three dioxides.", "r²SCAN can choose the wrong magnetic order, or give one to a crystal that really has none."], "caution": "The crystal's structure or ground state is in some doubt; see the notes after the results.", "values": {"band_gap_eV": 3.67, "gap_type": "between opposite spins", "valence_top_at": "zone-boundary point k = (0, 0, 1)", "conduction_bottom_at": "zone-boundary point k = (0.5, 0, 0.5)", "least_direct_gap_eV": 3.7, "least_direct_gap_at": "zone-boundary point k = (0, 0, 1)", "band_gap_with_spin_orbit_eV": null}, "structure": {"cell": {"a": 5.555, "c": 12.048}, "sites": [["K", "4d", 0, 0.5, 0.25], ["Na", "2a", 0, 0, 0], ["Pu", "2b", 0, 0, 0.5], ["F", "16m", 0.2274, 0.2274, 0.3964]], "relaxed_in": "r²SCAN", "starting_structure": "a calculated one, made by putting other elements into a structure from the Materials Project or the Crystallography Open Database and relaxing it with the learned potential PET-OMat"}, "ground_state": {"method": "r²SCAN", "program": "dft", "energy_above_hull_meV_per_atom": 16, "band_gap_eV": 1.62, "band_gap_with_spin_orbit_eV": 1.46, "magnetic_order": "ferromagnetic", "kind_of_order_is_decided_in_this_method": false}, "notes_on_the_results": {"notes": ["The valence top is in the minority spin, and the conduction bottom in the other.", "HSE06 with spin–orbit coupling isn't set up here for magnets. The change that the coupling makes in r²SCAN would leave a gap of 3.52 eV, but what it does to this partly filled shell there needn't hold in HSE06.", "The remaining notes are on the crystal's structure and ground state.", "The ground state's moments on plutonium are the spins alone, without the orbital moments that spin–orbit coupling brings. The real moments on plutonium, and their order, may be quite different, or they may vanish.", "The magnetic order is undecided, since the lowest states are too close to rank with confidence.", "The gap depends on the order: in r²SCAN and on the same k-points, another state, with opposed spins and no net moment, has a gap that is 0.09 eV wider."]}, "run_times": {"this_property": ["HSE06 single point with band energies, 2 runs (12 atoms, 75 k-points, bands at 4 k-points, spin-polarised): 84 to 98 s each on 16 vCPUs (Intel Xeon).", "PBEsol+U single point, 2 runs (12 atoms, 16 k-points, spin-polarised): 5 to 9 s each on 4 vCPUs (Intel Xeon).", "PBEsol+U search for the lowest filling of the orbitals (12 atoms, 16 k-points, spin-polarised, light settings): 44 s on 4 vCPUs (Intel Xeon).", "Together these used 52 vCPU-minutes."]}}